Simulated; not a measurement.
{"formula": "GaVO4", "space_group": "C2/m", "property": "point defect", "of": {"defect": "Ga vacancy"}, "method": {"name": "HSE06 supercell at one k-point, with the atoms held where r²SCAN left them after a search in PBEsol, and corrected for its size", "program": "VASP 6.6.1, with our DFT code for the band gap and the permittivities, and pydefect 0.10.1 for the correction"}, "notes": ["Charges from +3 to −3 were calculated, in a supercell of 96 atoms whose images lie 9.8 Å apart. There, at one mean-value k-point, away from Γ, VASP relaxed 52 defect structures with PBEsol, and then, with r²SCAN, the best at each charge that the defect held. A relaxation stops, often at its first step in the second functional, once it is predicted to gain under 4 meV more in the first or 8 meV in the second, and that gain is counted. One that runs out of steps may have up to 50 meV left. The size correction (after Kumagai and Oba) uses a static permittivity of 16 to 75 by axis.", "At a charge of −1 or above, the vacancy's holes can bond the anions around it in many ways. So further starting structures brought those anions together, or moved one towards the empty site. The most promising new structures, if any, were also relaxed in r²SCAN, and count where it finds them clearly lower. A still lower one isn't ruled out.", "Each charge's spin was chosen at a k-point that splits degenerate levels, and in PBEsol unless another came close there, so a higher one may be the true one. Only the nearest neighbours are listed, so longer bonds may be left out.", "In such a compound of V, HSE06's gap may be too wide as well as too narrow, and the levels' depths err with it.", "The remaining notes are on the crystal's structure and ground state.", "In our tests on thirteen oxides of pentavalent V, the gap in r²SCAN was from 13% narrower than the measured one to 30% wider, and more often wider."], "caution": "Some of these results are doubtful; see the notes after them.", "values": {"host_band_gap_eV": 3.71, "stable_charges": [3, 2, 1, -3], "further_charges_may_be_stable": true, "transition_levels": [{"charges": "+3/+2", "above_valence_band_eV": 0.31, "below_conduction_band_eV": 3.4}, {"charges": "+2/+1", "above_valence_band_eV": 0.94, "below_conduction_band_eV": 2.77}, {"charges": "+1/-3", "above_valence_band_eV": 1.63, "below_conduction_band_eV": 2.08}]}, "structure": {"cell": {"a": 12.028, "b": 3.615, "c": 6.548, "beta": 107.58}, "sites": [["Ga", "4i", 0.1991, 0, 0.3076], ["V", "4i", 0.0996, 0, 0.7348], ["O", "4i", 0.0488, 0, 0.3491], ["O", "4i", 0.1366, 0, 0.9978], ["O", "4i", 0.2557, 0, 0.6515], ["O", "4i", 0.3712, 0, 0.3046]], "relaxed_in": "r²SCAN", "starting_structure": "a calculated one from the Alexandria database"}, "ground_state": {"method": "r²SCAN", "program": "our DFT code", "energy_above_hull_meV_per_atom": 24, "magnetic_order": "none"}, "notes_on_the_results": {"notes": ["VASP then ran HSE06 on eight of the defect's structures and on the perfect cell, with the atoms held. Those are the states that were stable in r²SCAN or might become so, and the hybrid hasn't tested any other charge. The valence-band top is the perfect cell's highest level, moved by r²SCAN's step from its k-point to the true top, and the gap of 3.7 eV is HSE06's by our DFT code.", "As the Fermi level rises through the gap, the defect's charge goes from +3 to +2, then +1, then −3. (+3/+2) lies 0.31 eV above the valence-band top and 3.40 eV below the conduction-band bottom. (+2/+1) lies 0.94 eV above the valence-band top and 2.77 eV below the conduction-band bottom. (+1/−3) lies 1.63 eV above the valence-band top and 2.08 eV below the conduction-band bottom. It takes more than one electron at once (negative U), and there the charge 0 lies 0.11 eV higher, −1 lies 0.24 eV higher and −2 lies 0.39 eV higher.", "Counting from the valence-band top, the study from r²SCAN's energies, in the same gap, has (+3/+2) at 0.66 eV; (+2/+1) at 0.95 eV; (+1/−3) at 1.51 eV.", "At a charge of −3, its 6 nearest O (at first 1.88 to 2.15 Å away) move by up to 0.4 Å outwards. At a charge of +1, with two unpaired electrons and 93% of the atoms' spin on two O, one O atom nearby moves 1.6 Å, and then has 1 O at 1.22 Å. At a charge of +2, with one unpaired electron and 91% of the atoms' spin on two O, one O atom nearby moves 2.4 Å, into the empty site, and then has 1 O at 1.25 Å, while one other O atom moves 1.3 Å, and 3 atoms have between them formed 2 O–O bonds of 1.25 to 1.54 Å. At a charge of +3, one O atom nearby moves 2.1 Å, into the empty site, and then has 1 O at 1.22 Å, while one other O atom moves 1.4 Å, and 3 atoms have between them formed 2 O–O bonds of 1.22 to 1.48 Å.", "At a charge of +1, HSE06 leaves a force of 2.2 eV/Å, net of any in the perfect cell, on an atom, so that state might gain up to some tenths of an eV by relaxing.", "The study in r²SCAN has these doubts, which the hybrid hasn't tested. With the Fermi level at the valence-band top, V on Ga's site and a distant vacancy of V together cost 3.1 eV less, so there this vacancy may turn into such a pair.", "The remaining notes are on the crystal's structure and ground state.", "The crystal lies 24 meV per atom above another structure of this formula, one built by analogy with a form of InVO₄, in space group Cmcm."], "on_the_method": {"known_error": "This sort of defect wasn't checked systematically, but donors' levels deeper than 0.1 eV were 0.3 eV from measured ones on average, and anion vacancies' 0.5 eV."}}, "run_times": {"this_property": ["Our DFT code, r²SCAN single point (12 atoms, 80 k-points): 9 s on 4 vCPUs (Intel Xeon).", "Our DFT code, HSE06 single point with band energies (12 atoms, 80 k-points, bands at 7 k-points): 1.8 min on 16 vCPUs (Intel Xeon).", "Our DFT code, r²SCAN single point with band energies (12 atoms, 196 k-points, bands at 4 k-points): 8 s on 4 vCPUs (Intel Xeon).", "Our DFT code, r²SCAN DFPT Γ-point phonons, permittivity and Born charges with their ground state (12 atoms, 108 k-points, further k-points of its own for the field's response): 27 s on 16 vCPUs (AMD EPYC).", "pydefect, finite-size charge corrections, 72 runs: 2 to 7 s each on 4 vCPUs, summing to 3.6 min.", "Its runs, timed or not, include those on the perfect crystal, and the semilocal search for the defect's structures."]}}